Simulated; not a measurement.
{"formula": "AgPdF5", "space_group": "Immm", "property": "Bader charges", "method": {"name": "r²SCAN, with Bader's analysis of the density", "program": "our DFT code", "known_error": "In our tests on over 100 crystals, our DFT code's and VASP's mean charges of an element differed by 0.01 e in the median, and by about 0.3 e at most, in perchlorates, where our DFT code's match a calculation with all the electrons."}, "notes": ["A Bader charge is not an oxidation state: in a salt it's usually smaller, and in an alloy it also counts how the atoms share the space.", "Our own script averages the atoms' charges, and gives any maximum of the density on a bond between two like atoms of a non-metal or metalloid to those atoms.", "Electrons between the atoms, as in an electride, count as an atom's unless the density has a maximum there.", "The remaining notes are on the crystal's structure and ground state.", "Without a U, r²SCAN can turn an insulating oxide or halide with moments into a metal.", "r²SCAN can give a metal moments that are too large, or that the real one lacks, and can choose the wrong order."], "caution": "The crystal's structure or ground state is in some doubt; see the notes after the results.", "structure": {"cell": {"a": 3.987, "b": 6.517, "c": 8.118}, "sites": [["Ag", "2a", 0, 0, 0], ["Pd", "2c", 0.5, 0.5, 0], ["F", "2d", 0.5, 0, 0.5], ["F", "4h", 0, 0.2971, 0.5], ["F", "4i", 0, 0, 0.2595]], "relaxed_in": "r²SCAN", "starting_structure": "a calculated one from the Alexandria database"}, "values": {"mean_charges_e": {"Ag": 1.18, "Pd": 1.77, "F": -0.59}, "mean_basin_volumes_Å3": {"Ag": 16.9, "Pd": 11.3, "F": 15.0}}, "ground_state": {"method": "r²SCAN", "program": "our DFT code", "energy_above_hull_meV_per_atom": 22, "magnetic_order": "ferromagnetic", "kind_of_order_is_decided_in_this_method": false}, "notes_on_the_results": {"notes": ["The basins leave out 2% of the cell, where the density is under 0.001 electrons per bohr³.", "The remaining notes are on the crystal's structure and ground state.", "The magnetic order is undecided, since the lowest states are too close to rank with confidence."]}, "run_times": {"this_property": ["Our DFT code, r²SCAN single point with Bader charges (7 atoms, 864 k-points, spin-polarised): 30 s on 16 vCPUs (AMD EPYC)."]}}